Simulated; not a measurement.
{"formula": "PbLu2Te4", "space_group": "P2/m", "property": "refractive index and optical absorption", "method": {"name": "r²SCAN+rVV10 by independent particles, moved to HSE06's gap, without excitons, local fields, phonons or spin–orbit coupling", "program": "dft", "known_error": "In our tests on 54 crystals with direct gaps over 1.2 eV, it missed the refractive index measured below the gap by 3% on average, while Abbe numbers were about a quarter too high, and absorption near the edge was often only half the measured."}, "notes": ["If p, d or f levels of Pb and Te form a band edge, spin–orbit coupling mixes them, which can brighten a weak or forbidden transition, though not one that parity forbids, and can shrink the spread between polarisations.", "The onsets share the error of HSE06's gap. In our tests on 56 compounds of Tl, Pb or Bi, HSE06 without spin–orbit coupling missed the measured gap by 0.5 eV on average, and was usually too wide.", "The remaining notes are on the crystal's structure and ground state.", "Without spin–orbit coupling, the gap in r²SCAN+rVV10 of a compound of Pb, Bi or Po can be far wider than the real one, as it is in PbTe and Bi₂Te₃.", "With spin–orbit coupling a gap in r²SCAN+rVV10 is usually too narrow, so it needn't be nearer the real one than the gap without."], "caution": "Some of these results are doubtful; see the notes after them.", "structure": {"cell": {"a": 7.397, "b": 4.329, "c": 7.82, "beta": 107.68}, "sites": [["Pb", "1a", 0, 0, 0], ["Lu", "1f", 0, 0.5, 0.5], ["Lu", "1g", 0.5, 0, 0.5], ["Te", "2m", 0.2456, 0, 0.7294], ["Te", "2n", 0.2638, 0.5, 0.265]], "relaxed_in": "r²SCAN+rVV10", "starting_structure": "a calculated one, made by putting other elements into a structure from the Materials Project or the Crystallography Open Database and relaxing it with the learned potential PET-OMat"}, "values": {"refractive_index_at_long_wavelengths": 3.05, "electronic_permittivity": 9.33, "refractive_index_at_589_nm": 3.58, "refractive_index_at_589_nm_by_polarisation": {"at 34° from c": 3.49, "along b": 3.58, "at 16° from a": 3.66}, "birefringence_at_long_wavelengths": 0.086, "birefringence_at_589_nm": 0.169, "abbe_number": null, "onset_of_direct_absorption_at_1_per_μm_eV": 2.35, "onset_above_band_gap_eV": 0.67, "onset_of_direct_absorption_at_10_per_μm_eV": 2.68, "direct_absorption_at_589_nm_per_μm": 0.36, "efficiency_of_an_ideal_solar_cell_0.5_μm_thick_by_direct_absorption_percent": 13.8}, "ground_state": {"method": "r²SCAN+rVV10", "program": "dft", "energy_above_hull_meV_per_atom": 37, "magnetic_order": "none"}, "notes_on_the_results": {"notes": ["Every transition is moved up by 0.36 eV, which makes the least direct gap 1.81 eV, as in HSE06. The band gap in HSE06 is 1.68 eV, and without phonons nothing is absorbed between the two.", "The transition across r²SCAN+rVV10's least direct gap, at Γ, is weak: its Kane energy 2|p|²/m is 0.07 eV, as a mean over polarisations. That is summed over the 2 transitions within about 0.03 eV of the lowest. The first transition at that point whose mean Kane energy is 1 eV or more lies 1.19 eV higher.", "Direct absorption that is under 1 per μm, but can still matter in a thick piece, begins at the least direct gap of 1.81 eV.", "Some polarisation reaches 1 per μm at 2.31 eV, and at 2.42 eV all of them do, a spread of 0.11 eV. The first polarisation lies at 14° from c and the last along b, 90° apart.", "Up to 9 eV, the mean ε₂, smoothed by 0.1 eV, has a peak of 19 at 3.3 eV.", "Light of 589 nm lies above the direct gap, so the index there is the real part of a complex one, which we haven't tested and which can change fast with the wavelength. The mean index rises by 0.6669 from 656 to 486 nm, for an Abbe number of 3.9, which doesn't count, since the crystal absorbs at or near those wavelengths.", "Sunlight (AM1.5G) offers 23.2 mA/cm² above the band gap of 1.68 eV, of which a film 500 nm thick on a mirror, with no reflection at its front, absorbs 11.0 by direct transitions. With only the radiative loss of a perfect absorber with that gap, a film's efficiency would be 13.8%.", "Spin–orbit coupling, which is left out, narrows the least direct gap by 0.55 eV, and may move the onsets by as much. The absorption at 589 nm could then be much stronger. A solar cell's efficiency could be far from this one.", "The remaining notes are on the crystal's structure and ground state.", "Another structure of this formula, one built by analogy with a form of PbLu₂S₄, in space group Pnma, lies 9 meV per atom below the crystal."]}, "run_times": {"this_property": ["HSE06 single point with band energies (7 atoms, 72 k-points, bands at 5 k-points): 24 s on 16 vCPUs (AMD EPYC).", "r²SCAN+rVV10 single point with independent-particle optics (7 atoms, 80 k-points, 116 bands, k·p interpolation between the k-points): 87 s on 4 vCPUs (Intel Xeon).", "r²SCAN+rVV10 single point with independent-particle optics (7 atoms, 80 k-points, 1 k-point for the optics, 23 empty bands): 43 s on 4 vCPUs (Intel Xeon).", "Together these used 15 vCPU-minutes."]}}